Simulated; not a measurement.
{"formula": "TbIr3B2", "space_group": "P6/mmm", "property": "orbital make-up of the electronic states", "method": {"name": "r²SCAN, with Löwdin's projections of the states", "program": "our DFT code", "known_error": "In our tests on 61 crystals, our DFT code and VASP agreed within 0.05 eV on a centre and 1 point on a share nine times in ten, but another choice of orbitals often changes a share by 10 to 60% of itself, and typically moves a centre by 0.1 eV, or by 0.3 for an early metal's d and 0.7 for a metal's p."}, "notes": ["Our DFT code projects the states on free atoms' orbitals, made orthogonal by Löwdin's method, and our own script averages over energy, so counts and shares are approximate.", "A shell's centre is the mean energy of the middle 80% of its filled states, over all its element's atoms, and its marks are the means around their 10% and 90% points. Its count includes its share of the bonds, so a formally empty shell has one too.", "Energies are from the Fermi level, and states are counted down to −12 eV, or −17 for Tb 5d and B 2p. A shell may have gaps between its marks, so its centre is a mean and needn't be a level. Weight in a distant band can pull a mark far out, and the centre too.", "Densities of states are of both spins, and are converged to about 5%, except beside narrow peaks and in dips. Those at the Fermi level are averaged over about 0.1 eV, so beside a steep edge they take in its tail.", "The rest of the states lies in shells that aren't named, such as most elements' outer s, or in no orbital, as between the atoms. Most metals' empty p shells aren't projected on, so their neighbours' counts and shares take in part of that weight.", "The d shell of Tb is wide enough to take in part of the neighbours' states, so its weight in the filled states and at the Fermi level can be too high.", "These states are calculated without spin–orbit coupling, which would split Ir 5d.", "The remaining notes are on the crystal's structure and ground state.", "Tb is calculated as trivalent, with its 4f electrons held in the core, so their moment and levels are left out. Its PAW file is pslibrary's, regenerated with an added f projector that was set by agreement with VASP.", "The ground state's values with spin–orbit coupling are our DFT code's without it, plus the changes that VASP finds in r²SCAN, since our DFT code can't add it with our PAW files that hold 4f electrons in the core."], "structure": {"cell": {"a": 5.448, "c": 3.121}, "sites": [["Tb", "1a", 0, 0, 0], ["Ir", "3g", 0.5, 0, 0.5], ["B", "2c", "1/3", "2/3", 0]], "relaxed_in": "r²SCAN", "starting_structure": "a calculated one from the Materials Project"}, "values": {"filled_shells": {"Tb 5d": {"electrons_per_atom": 2.1, "centre_eV": -3.35, "lower_mark_eV": -7.5, "upper_mark_eV": -0.8}, "Ir 5d": {"electrons_per_atom": 7.8, "centre_eV": -3.74, "lower_mark_eV": -7.0, "upper_mark_eV": -1.3}, "B 2p": {"electrons_per_atom": 2.5, "centre_eV": -5.08, "lower_mark_eV": -7.9, "upper_mark_eV": -1.6}}, "states_at_the_fermi_level_per_eV_per_atom": 0.28, "mean_states_per_eV_per_atom_in_ranges_from_the_fermi_level": {"−1.5 to 0 eV": 0.45, "−0.3 to 0 eV": 0.27, "0 to 0.3 eV": 0.29, "0 to 1.5 eV": 0.31}, "shares_at_the_fermi_level_percent": {"Ir 5d": 61, "B 2p": 16, "Tb 5d": 10, "the rest": 13}, "states_at_the_fermi_level_per_eV_per_atom_of_its_element": {"Tb 5d": 0.17, "Ir 5d": 0.34, "B 2p": 0.13}}, "ground_state": {"method": "r²SCAN", "program": "our DFT code", "energy_above_hull_meV_per_atom": 8, "magnetic_order_without_4f_moments": "none"}, "notes_on_the_results": {"notes": ["Within 1.5 eV of the Fermi level the density of states, per eV and atom and averaged over about 0.1 eV, is highest (0.81) at the lower end of that range. Within 1.5 eV of the Fermi level it is lowest (0.25) at +1.20 eV."]}, "run_times": {"this_property": ["Our DFT code, r²SCAN single point with density of states (6 atoms, 704 k-points, 4,116-point k-mesh for the density of states): 19 s on 4 vCPUs (AMD EPYC)."]}}